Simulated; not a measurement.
{"formula": "HfTiAgAu", "space_group": "P4mm", "property": "plasma frequency and Fermi velocity", "method": {"name": "r²SCAN", "program": "The DFT code and BoltzTraP2 26.3.1", "known_error": "In our tests on 28 metals, its plasma frequencies missed the measured ones by 13% in the median and were mostly too high, most of all in the magnets Fe and FeSn, at 1.7 and 2.6 times the measured."}, "notes": ["BoltzTraP2 interpolated the bands from 338 irreducible k-points. The sums over the Fermi surface are at 300 K, without spin–orbit coupling. The plasma frequency is Drude's, unscreened. All electrons are taken to have one mean free path λ, which isn't calculated. Correlations that make electrons heavier are left out.", "These are the figures of the magnetic order that is given, and can change much with that order."], "caution": "The crystal's structure or ground state is in some doubt; see the notes after the results.", "structure": {"cell": {"a": 3.407, "c": 6.258}, "sites": [["Hf", "1a", 0, 0, 0], ["Ti", "1b", 0.5, 0.5, 0.2806], ["Ag", "1a", 0, 0, 0.5065], ["Au", "1b", 0.5, 0.5, 0.7585]], "relaxed_in": "r²SCAN", "starting_structure": "a calculated one from the Alexandria database"}, "values": {"plasma_frequency_eV": 3.51, "rms_fermi_velocity_1e5_m_per_s": 3.99, "resistivity_times_mean_free_path_1e-16_ohm_m2": 16.9, "lowest_plasma_frequency_eV": 2.89, "highest_plasma_frequency_eV": 3.78, "resistivity_times_mean_free_path_along_best_axis_1e-16_ohm_m2": 14.4, "resistivity_times_mean_free_path_along_worst_axis_1e-16_ohm_m2": 25.9}, "ground_state": {"method": "r²SCAN", "program": "dft", "energy_above_hull_meV_per_atom": 39, "magnetic_order": "antiferromagnetic"}, "notes_on_the_results": {"notes": ["The plasma frequency is 3.78 eV in the ab plane and 2.89 along c, with a root mean square of 3.51. On their own k-mesh, these sums have 0.54 states per eV and atom at the Fermi level.", "The resistivity times λ is 14.4 × 10⁻¹⁶ Ω m² in the ab plane and 25.9 along c, with a harmonic mean of 16.9.", "The remaining notes are on the crystal's structure and ground state.", "Only some starts reach its moments, and DFT often gives such a metal moments that the real one lacks, so this one's may not be real."]}, "run_times": {"this_property": ["r²SCAN single point with band energies, 5 runs (8 atoms, 1,568 k-points, spin-polarised): from 36 s (bands at 60 k-points) to 68 s (bands at 320 k-points) on 16 vCPUs (AMD EPYC), summing to 4.7 min.", "BoltzTraP2, band interpolation and Boltzmann transport, 3 runs (8 atoms, 8 bands): from 5 s (60 irreducible k-points) to 5 s (338 irreducible k-points) on 4 vCPUs (Intel Xeon), summing to 15 s.", "Together these used 75 vCPU-minutes."]}}